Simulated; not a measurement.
{"formula": "C14H16Cl2N2O6", "space_group": "P-1", "property": "orbital make-up of the electronic states", "method": {"name": "r²SCAN+rVV10, with Löwdin's projections of the states", "program": "our DFT code", "known_error": "In our tests on 61 crystals, our DFT code and VASP agreed within 0.05 eV on a centre and 1 point on a share nine times in ten, but another choice of orbitals often changes a share by 10 to 60% of itself, and typically moves a centre by 0.1 eV, or by 0.3 for an early metal's d and 0.7 for a metal's p."}, "notes": ["Our DFT code projects the states on free atoms' orbitals, made orthogonal by Löwdin's method, and our own script averages over energy, so counts and shares are approximate.", "A shell's centre is the mean energy of the middle 80% of its filled states, over all its element's atoms, and its marks are the means around their 10% and 90% points. Its count includes its share of the bonds, so a formally empty shell has one too.", "Energies are from the valence-band top, and states are counted down to −12 eV. A shell may have gaps between its marks, so its centre is a mean and needn't be a level. Weight in a distant band can pull a mark far out, and the centre too.", "The shares of the highest filled and the lowest empty state are means over any states that are degenerate with them. Those within 0.3 eV can differ, since a flatter band nearby can outweigh that state.", "The rest of the states lies in shells that aren't named, such as most elements' outer s, or in no orbital, as between the atoms."], "caution": "Some of these results are doubtful; see the notes after them.", "values": {"filled_shells": {"C 2p": {"electrons_per_atom": 2.5, "centre_eV": -5.37, "lower_mark_eV": -9.3, "upper_mark_eV": -2.0}, "H 1s": {"electrons_per_atom": 0.6, "centre_eV": -5.68, "lower_mark_eV": -10.0, "upper_mark_eV": -2.1}, "O 2p": {"electrons_per_atom": 4.6, "centre_eV": -4.09, "lower_mark_eV": -8.4, "upper_mark_eV": -1.1}, "N 2p": {"electrons_per_atom": 3.6, "centre_eV": -5.37, "lower_mark_eV": -9.9, "upper_mark_eV": -0.9}, "Cl 3p": {"electrons_per_atom": 5.0, "centre_eV": -3.33, "lower_mark_eV": -6.5, "upper_mark_eV": -1.3}}, "shares_within_0.3_eV_of_the_valence_band_top_percent": {"C 2p": 51, "Cl 3p": 26, "O 2p": 21, "the rest": 1}, "shares_within_0.3_eV_of_the_conduction_band_bottom_percent": {"C 2p": 52, "O 2p": 43, "Cl 3p": 1, "the rest": 2}, "shares_of_the_highest_filled_state_percent": {"C 2p": 53, "Cl 3p": 24, "O 2p": 22, "the rest": 1}, "shares_of_the_lowest_empty_state_percent": {"C 2p": 53, "O 2p": 44, "the rest": 3}}, "structure": {"cell": {"a": 4.944, "b": 7.064, "c": 11.762, "alpha": 108.36, "beta": 88.42, "gamma": 108.25}, "sites": [["C", "2i", 0.056, 0.3808, 0.2156], ["C", "2i", 0.0784, 0.9717, 0.3786], ["C", "2i", 0.0986, 0.3136, 0.0088], ["C", "2i", 0.2005, 0.8186, 0.9828], ["C", "2i", 0.2074, 0.1577, 0.5931], ["C", "2i", 0.2208, 0.7942, 0.8488], ["C", "2i", 0.2693, 0.1207, 0.469], ["H", "2i", -0.0295, 0.8192, 0.2053], ["H", "2i", 0.0168, 0.5265, 0.2672], ["H", "2i", 0.1676, 0.3357, 0.2763], ["H", "2i", 0.2366, 0.9409, 0.8327], ["H", "2i", 0.2365, 0.9802, 0.0412], ["H", "2i", 0.3487, 0.7605, 0.0185], ["H", "2i", 0.4076, 0.752, 0.8143], ["H", "2i", 0.4327, 0.5195, 0.13], ["O", "2i", 0.1315, 0.9335, 0.2659], ["O", "2i", 0.2074, 0.3275, 0.9131], ["O", "2i", 0.372, 0.2881, 0.6775], ["N", "2i", 0.231, 0.4147, 0.1177], ["Cl", "2i", 0.4033, 0.7321, 0.5606]], "relaxed_in": "r²SCAN+rVV10", "starting_structure": "a measured one from the Crystallography Open Database"}, "ground_state": {"method": "r²SCAN+rVV10", "program": "our DFT code", "energy_above_hull_meV_per_atom": 245, "magnetic_order": "none"}, "notes_on_the_results": {"notes": ["What a shell has below the lowest energy that is counted, as in the 2s bands of N, O and F, is left out, so its count can be short. That limit may run through a band here, so the marks and centres of H 1s may depend on it.", "The remaining notes are on the crystal's structure and ground state.", "Its volume ends 7% smaller than in the measured structure from which it began. The calculation leaves out thermal and zero-point expansion.", "In our tests on crystals of molecules, so narrow a gap in r²SCAN+rVV10 was typically 25 to 40% narrower than HSE06's, which may itself be too narrow."]}, "run_times": {"this_property": ["Our DFT code, r²SCAN+rVV10 single point with density of states (40 atoms, 72 k-points, 540-point k-mesh for the density of states): 71 s on 16 vCPUs (AMD EPYC)."]}}